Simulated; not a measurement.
{"formula": "Mo3Mn8Ru", "space_group": "P3m1", "property": "relaxed structure and formation energy", "method": {"name": "r²SCAN", "program": "dft", "known_error": "On magnetic metals in our tests, it missed measured formation enthalpies by 0.08 eV per atom and volumes by 2% on average. Its competing phases and elements may have used any of our builds. Put on one zero, their energies agreed within 0.13 meV per atom in nine of ten, but about one magnetic run in fifty ended in another state."}, "notes": ["A learned potential took the relaxation's first steps, and DFT finished it. No distortion of lower symmetry was looked for, except any that an order of spins or orbitals brings, so the crystal may be unstable against one.", "The hull is built from a list of measured and predicted phases of these elements, in the same method. Most of those were relaxed by a learned potential and then loosely by DFT, which in a few left the potential's cell as it was.", "In our tests the cohesive energies of 22 transition metals missed by 0.4 eV per atom on average, and a compound carries its elements' errors in proportion.", "The states at the Fermi level are averaged over about 0.1 eV.", "A label such as Mo1 counts that element's sites, in the structure's order.", "The formation energy is relative to bcc Mo, antiferromagnetic δ-Mn (lower in r²SCAN than its usual form) and hcp Ru.", "Our list of phases has no other structure of this formula, so none was compared.", "A non-collinear magnetic order, of which none was calculated, may be lower.", "r²SCAN can give a metal moments that are too large, or that the real one lacks, and can choose the wrong order."], "caution": "Some of these results are doubtful; see the notes after them.", "values": {"formation_energy_eV_per_atom": 0.093, "energy_above_hull_meV_per_atom": 143, "cohesive_energy_eV_per_atom": 3.99, "band_gap_eV": 0.0, "states_at_fermi_level_per_eV_per_atom": 0.87, "unenhanced_sommerfeld_coefficient_mJ_per_K2_per_mol_of_atoms": 2.05, "density_g_per_cm3": 8.68, "volume_Å3_per_atom": 13.2, "magnetic_order": "antiferromagnetic", "kind_of_order_is_decided_in_this_method": true, "net_moment_μB_per_formula_unit": 0.0, "dimensions_of_bonding": 3, "is_polar": true, "nearest_neighbours_Å": {"Mn–Mn": 2.32, "Mo–Mo": 2.76, "Mn–Ru": 2.79, "Mo–Ru": 2.8}, "neighbours": {"Mo1": "1 Mo at 2.76 Å, 12 Mn (6 at 2.78 and 6 at 2.85 Å) and 3 Ru at 3.01 Å", "Mo2": "4 Mo (1 at 2.76 and 3 at 3.01 Å) and 12 Mn (6 at 2.79, 3 at 2.85 and 3 at 2.87 Å)", "Mo3": "1 Ru at 2.80 Å, 12 Mn (6 at 2.80 and 6 at 2.85 Å) and 3 Mo at 3.01 Å", "Mn1": "6 Mn at 2.44 Å and 6 Mo at 2.85 Å [icosahedron]", "Mn2": "6 Mn (3 at 2.42 and 3 at 2.43 Å), 3 Ru at 2.85 Å and 3 Mo at 2.85 Å [icosahedron]", "Mn3": "6 Mn at 2.32 to 2.52 Å, 5 Mo (2 at 2.78, 2 at 2.79 and 1 at 2.85 Å) and 1 Ru at 2.83 Å [icosahedron]", "Mn4": "6 Mn at 2.32 to 2.52 Å, 2 Ru at 2.79 Å and 4 Mo (2 at 2.80, 1 at 2.85 and 1 at 2.87 Å) [icosahedron]", "Ru": "12 Mn (6 at 2.79, 3 at 2.83 and 3 at 2.85 Å) and 4 Mo (1 at 2.80 and 3 at 3.01 Å)"}, "lowest_mixture_of_other_formulas": [{"formula": "Mn", "share_of_atoms": 0.417}, {"formula": "Mn3Ru", "space_group": "P4/mmm", "share_of_atoms": 0.333, "formation_energy_eV_per_atom": -0.151, "structure_is_from": "our own calculations"}, {"formula": "Mo", "share_of_atoms": 0.25}], "energy_above_that_mixture_meV_per_atom": 143}, "structure": {"cell": {"a": 4.842, "c": 7.804}, "sites": [["Mo", "1a", 0, 0, 0], ["Mo", "1a", 0, 0, 0.3532], ["Mo", "1b", "1/3", "2/3", 0.4971], ["Mn", "1c", "2/3", "1/3", 0.4266], ["Mn", "1c", "2/3", "1/3", 0.926], ["Mn", "3d", 0.4934, 0.5066, 0.1755], ["Mn", "3d", 0.8402, 0.1598, 0.678], ["Ru", "1b", "1/3", "2/3", 0.8561]], "relaxed_in": "r²SCAN", "before_relaxation": {"source": "a calculated one from the Alexandria database", "space_group": "P3m1", "cell": {"a": 4.686, "c": 7.723}, "sites": [["Mo", "1a", 0, 0, 0], ["Mo", "1a", 0, 0, 0.3725], ["Mo", "1b", "1/3", "2/3", 0.5072], ["Mn", "1c", "2/3", "1/3", 0.4382], ["Mn", "1c", "2/3", "1/3", 0.9384], ["Mn", "3d", 0.4939, 0.5061, 0.1869], ["Mn", "3d", 0.8393, 0.1607, 0.6889], ["Ru", "1b", "1/3", "2/3", 0.8688]]}}, "notes_on_the_results": {"notes": ["The relaxed crystal is itself among the listed phases, one from Alexandria.", "In its magnetic order, a distortion strains the crystal by up to 0.3% and shifts atoms by up to 0.06 Å, which is averaged out in the structure that is given."]}, "run_times": {"relaxation_and_ground_state": ["The learned potential PET-OMat, first guess at the structure, which DFT may not use (12 atoms): 8 s on 4 vCPUs (AMD EPYC).", "r²SCAN single point, 2 runs (12 atoms, spin-polarised): 92 s (288 k-points, light settings) and 3.2 min (75 k-points) on 4 vCPUs (AMD EPYC).", "r²SCAN single point (12 atoms, 320 k-points, spin-polarised, light settings): 2.9 min on 16 vCPUs (AMD EPYC).", "r²SCAN relaxation, 5 runs (spin-polarised): from 33 s (12 atoms, 320 k-points, 9 steps) to 2.2 min (24 atoms, 128 k-points, 8 steps) on 16 vCPUs (AMD EPYC), summing to 6.2 min.", "r²SCAN single point, 19 runs (12 atoms, light settings): from 17 s (320 k-points) to 2.4 min (320 k-points, spin-polarised) on 4 vCPUs (AMD EPYC), summing to 13 min.", "r²SCAN single point, 46 runs (spin-polarised): from 20 s to 1.9 min (both of those: 12 atoms, 320 k-points, light settings) on 16 vCPUs, summing to 32 min.", "r²SCAN single point, with its SCF unconverged (12 atoms, 320 k-points, spin-polarised, light settings): 7.0 min on 4 vCPUs (AMD EPYC).", "r²SCAN single point with band energies (24 atoms, 294 k-points, bands at 213 k-points, spin-polarised): 2.9 min on 16 vCPUs (AMD EPYC).", "Together these used 13 vCPU-hours."]}}